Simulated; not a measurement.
{"formula": "Na15Pb4", "space_group": "I-43d", "property": "relaxed structure and formation energy", "method": {"name": "r²SCAN", "program": "our DFT code", "known_error": "On alloys and other crystals with few anions or none in our tests, it missed measured formation enthalpies by 0.05 eV per atom and volumes by 1.5% on average. Its competing phases and elements may have used any of our builds. Put on one zero, their energies agreed within 0.13 meV per atom in nine of ten, but about one magnetic run in fifty ended in another state."}, "notes": ["A learned potential took the relaxation's first steps, and DFT finished it. No distortion of lower symmetry was looked for, except any that an order of spins or orbitals brings, so the crystal may be unstable against one.", "The values with spin–orbit coupling rest on a further run, with no atom moved and the spins started along c. All the others leave it out. In our tests on six compounds, our DFT code and VASP differed by 0.01 eV per atom on average in the coupling's effect on the formation energy.", "The hull is built from a list of measured and predicted phases of these elements, in the same method. Most of those were relaxed by a learned potential and then loosely by DFT, which in a few left the potential's cell as it was.", "Without spin–orbit coupling, which lowers free atoms of Tl, Pb, Bi and Po, the cohesive energy is too high.", "The states at the Fermi level are averaged over about 0.1 eV.", "A label such as Na1 counts that element's sites, in the structure's order.", "The formation energy is relative to bcc Na and fcc Pb.", "Our list of phases has no other structure of this formula, so none was compared."], "caution": "Some of these results are doubtful; see the notes after them.", "values": {"formation_energy_eV_per_atom": -0.214, "energy_above_hull_meV_per_atom": 0, "cohesive_energy_eV_per_atom": 1.66, "band_gap_eV": 0.0, "states_at_fermi_level_per_eV_per_atom": 0.45, "unenhanced_sommerfeld_coefficient_mJ_per_K2_per_mol_of_atoms": 1.05, "density_g_per_cm3": 3.39, "volume_Å3_per_atom": 30.29, "magnetic_order": "ferromagnetic", "kind_of_order_is_decided_in_this_method": false, "net_moment_μB_per_formula_unit": 0.71, "formation_energy_with_spin_orbit_eV_per_atom": -0.239, "band_gap_with_spin_orbit_eV": 0.0, "dimensions_of_bonding": 3, "is_polar": false, "nearest_neighbours_Å": {"Na–Pb": 3.23, "Na–Na": 3.33}, "neighbours": {"Na1": "8 Na at 3.43 Å and 4 Pb at 3.57 Å [distorted cuboctahedron]", "Na2": "3 Pb (1 at 3.23, 1 at 3.36 and 1 at 3.53 Å) and 10 Na at 3.33 to 4.18 Å", "Pb": "12 Na at 3.23 to 3.57 Å [distorted anticuboctahedron]"}, "lowest_mixture_of_other_formulas": [{"formula": "Na4Pb", "space_group": "I4/m", "share_of_atoms": 0.855, "formation_energy_eV_per_atom": -0.185, "structure_is_from": "Alexandria"}, {"formula": "Na8Pb3", "space_group": "R-3m", "share_of_atoms": 0.145, "formation_energy_eV_per_atom": -0.234, "structure_is_by_analogy": true}], "energy_above_that_mixture_meV_per_atom": -22}, "measured": ["Measured at an unlisted temperature: a = 13.290 Å (Zeitschrift für Physikalische Chemie, Abteilung B: Chemie der Elementarprozesse, Aufbau der Materie 34, 238, 1936; COD 1539540). Cells that old were often given in kX units, and so may be 0.2% too short. The relaxed volume is 1.9% smaller. In the measured cell, the relaxed fractional coordinates put every atom within 0.13 Å of its measured place.", "Measured: volume 30.89 Å³/atom (diffraction)."], "structure": {"cell": {"a": 13.204}, "sites": [["Na", "12a", 0.375, 0, 0.25], ["Na", "48e", 0.0392, 0.3761, 0.1517], ["Pb", "16c", 0.2083, 0.2083, 0.2083]], "relaxed_in": "r²SCAN", "before_relaxation": {"source": "a measured one from the Crystallography Open Database", "space_group": "I-43d", "cell": {"a": 13.29}, "sites": [["Na", "12a", 0.375, 0, 0.25], ["Na", "48e", 0.04, 0.38, 0.16], ["Pb", "16c", 0.208, 0.208, 0.208]]}}, "notes_on_the_results": {"notes": ["The relaxed crystal is itself among the listed phases, one from the Materials Project, and the Materials Project or the COD lists a sample in its space group.", "The magnetic order is undecided, since the lowest states are too close to rank with confidence. DFT often gives a metal weak moments that the real one lacks, so this one's may not be real.", "Its states at the Fermi level have no value with spin–orbit coupling, since the ground state and the further runs with it and without it don't all have the same net moment, which may or may not be the coupling's doing.", "The moments vanish in a run with spin–orbit coupling, so the magnetic order that is given may exist only without it."]}, "run_times": {"relaxation_and_ground_state": ["The learned potential PET-MAD, first guess at the structure, which DFT may not use (38 atoms): 14 s on 4 vCPUs (AMD EPYC).", "Our DFT code, r²SCAN single point, 2 runs (38 atoms): 23 s (3×3×3 k-mesh, light settings) and 44 s (2×2×2 k-mesh, spin-polarised) on 4 vCPUs (AMD EPYC).", "Our DFT code, r²SCAN single point, 9 runs: from 20 s (38 atoms, 3×3×3 k-mesh, spin-polarised, light settings) to 90 s (38 atoms, 5×5×5 k-mesh, spin-polarised) on 16 vCPUs (AMD EPYC), summing to 6.2 min.", "Our DFT code, r²SCAN relaxation (38 atoms, 32 k-points, spin-polarised, 4 steps): 68 s on 16 vCPUs (AMD EPYC).", "Our DFT code, r²SCAN single point with band energies (38 atoms, 5×5×5 k-mesh, bands at 19 k-points, spin-polarised): 1.9 min on 16 vCPUs (AMD EPYC).", "Our DFT code, r²SCAN single point with density of states (38 atoms, 3×3×3 k-mesh, 6×6×6 k-mesh for the density of states, spin-polarised): 61 s on 16 vCPUs (AMD EPYC).", "Our DFT code, r²SCAN+SOC single point with density of states (38 atoms, 3×3×3 k-mesh, 6×6×6 k-mesh for the density of states): 2.2 min on 16 vCPUs (AMD EPYC).", "Together these used 3.4 vCPU-hours."]}}